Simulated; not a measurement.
{"formula": "AgAu4In", "space_group": "Cmmm", "property": "Bader charges", "method": {"name": "r²SCAN, with Bader's analysis of the density", "program": "our DFT code", "known_error": "In our tests on over 100 crystals, our DFT code's and VASP's mean charges of an element differed by 0.01 e in the median, and by about 0.3 e at most, in perchlorates, where our DFT code's match a calculation with all the electrons."}, "notes": ["Sites are numbered by element in the order of the structure's list, and are given only where an element's atoms differ by 0.05 e or more.", "A Bader charge is not an oxidation state: in a salt it's usually smaller, and in an alloy it also counts how the atoms share the space.", "Our own script averages the atoms' charges, and gives any maximum of the density on a bond between two like atoms of a non-metal or metalloid to those atoms.", "Electrons between the atoms, as in an electride, count as an atom's unless the density has a maximum there.", "The values leave out spin–orbit coupling."], "structure": {"cell": {"a": 4.972, "b": 8.906, "c": 4.941}, "sites": [["Ag", "2a", 0, 0, 0], ["Au", "4i", 0, 0.334, 0], ["Au", "4j", 0, 0.1654, 0.5], ["In", "2c", 0.5, 0, 0.5]], "relaxed_in": "r²SCAN", "starting_structure": "a calculated one from the Alexandria database"}, "values": {"mean_charges_e": {"Ag": 0.26, "Au": -0.29, "In": 0.91}, "charges_of_unlike_sites_e": {"Au1": -0.27, "Au2": -0.32}, "mean_basin_volumes_Å3": {"Ag": 15.8, "Au": 19.5, "In": 15.4}}, "ground_state": {"method": "r²SCAN", "program": "our DFT code", "energy_above_hull_meV_per_atom": 29, "magnetic_order": "none"}, "notes_on_the_results": {"notes": ["The remaining notes are on the crystal's structure and ground state.", "Another structure of this formula, one from Alexandria in space group C2/m, lies 14 meV per atom below the crystal."]}, "run_times": {"this_property": ["Our DFT code, r²SCAN single point with Bader charges (6 atoms, 800 k-points): 32 s on 4 vCPUs (Intel Xeon)."]}}